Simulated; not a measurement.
{"formula": "Ag2In2GeS6", "space_group": "Cc", "property": "Raman spectrum", "method": {"name": "harmonic modes at Γ, from force constants, Born charges and Raman tensors by perturbation theory in r²SCAN, with Placzek's formula for a powder's areas at 532 nm and 300 K, off resonance", "program": "The DFT code, with our own scripts for the modes, their symmetries and their areas", "known_error": "In our tests on 40 insulators, half of 110 measured Raman lines were met within 1.4%, and nine in ten within 7%; the line of largest area was the one that is measured strongest in 8 of 10 crystals (whose spectra we took from memory), and no efficiency was set against a measured one."}, "notes": ["Strongest means of largest area. Widths aren't calculated, and a narrow line may stand taller.", "Only a few kinds of bond are examined in naming a mode's motion, so it may also stretch others.", "Polar modes are given at their transverse frequencies, with only the Raman area that is scattered within about 15 cm⁻¹ of those. Their longitudinal and oblique waves scatter at other frequencies, and are left out of the lines, the total and the shares.", "Stability away from Γ wasn't calculated.", "The remaining notes are on the crystal's structure and ground state.", "r²SCAN puts Cu's and Ag's filled d levels too high, so such a compound's gap is typically 0.6 to 1.1 eV too narrow, and can close."], "caution": "Some of these results are doubtful; see the notes after them.", "structure": {"cell": {"a": 12.338, "b": 7.255, "c": 12.313, "beta": 109.51}, "sites": [["Ag", "4a", 0, 0.0888, 0], ["Ag", "4a", 0.1991, 0.2845, 0.6499], ["In", "4a", 0.0192, 0.4062, 0.3017], ["In", "4a", 0.3398, 0.0652, 0.9984], ["Ge", "4a", 0.2724, 0.235, 0.2431], ["S", "4a", 0.0085, 0.2613, 0.4812], ["S", "4a", 0.1985, 0.0065, 0.8007], ["S", "4a", 0.2005, 0.2579, 0.0542], ["S", "4a", 0.2207, 0.4841, 0.3175], ["S", "4a", 0.3929, 0.2243, 0.6142], ["S", "4a", 0.4608, 0.2405, 0.2961]], "relaxed_in": "r²SCAN", "starting_structure": "a calculated one from the Materials Project"}, "values": {"lines_allowed_by_symmetry": 63, "strongest_line_cm-1": 296, "strongest_line_percent_of_area": 11, "strongest_line_efficiency_1e-9_per_cm_per_sr": 730, "total_efficiency_1e-9_per_cm_per_sr": 6800, "lines": [{"frequency_cm-1": 33, "symmetry": "A″", "area_percent_of_strongest": null, "kinetic_energy_and_motion": "Ag 78%"}, {"frequency_cm-1": 34, "symmetry": "A′", "area_percent_of_strongest": null, "kinetic_energy_and_motion": "Ag 83%"}, {"frequency_cm-1": 36, "symmetry": "A″", "area_percent_of_strongest": null, "kinetic_energy_and_motion": "Ag 79%"}, {"frequency_cm-1": 40, "symmetry": "A′", "area_percent_of_strongest": null, "kinetic_energy_and_motion": "Ag 79%"}, {"frequency_cm-1": 45, "symmetry": "A′", "area_percent_of_strongest": null, "kinetic_energy_and_motion": "Ag 56%, In 29%"}, {"frequency_cm-1": 48, "symmetry": "A″", "area_percent_of_strongest": null, "kinetic_energy_and_motion": "Ag 77%"}, {"frequency_cm-1": 49, "symmetry": "A″", "area_percent_of_strongest": null, "kinetic_energy_and_motion": "Ag 76%"}, {"frequency_cm-1": 51, "symmetry": "A′", "area_percent_of_strongest": 2, "kinetic_energy_and_motion": "Ag 41%, In 40%, S 17%"}, {"frequency_cm-1": 53, "symmetry": "A″", "area_percent_of_strongest": "<1", "kinetic_energy_and_motion": "Ag 70%, In 17%"}, {"frequency_cm-1": 54, "symmetry": "A′", "area_percent_of_strongest": 10, "kinetic_energy_and_motion": "Ag 60%, In 21%"}, {"frequency_cm-1": 57, "symmetry": "A″", "area_percent_of_strongest": 3, "kinetic_energy_and_motion": "In 54%, Ag 26%, S 19%"}, {"frequency_cm-1": 59, "symmetry": "A′", "area_percent_of_strongest": 5, "kinetic_energy_and_motion": "In 44%, Ag 40%"}, {"frequency_cm-1": 60, "symmetry": "A″", "area_percent_of_strongest": "<1", "kinetic_energy_and_motion": "In 46%, S 23%, Ge 15%"}, {"frequency_cm-1": 67, "symmetry": "A′", "area_percent_of_strongest": 11, "kinetic_energy_and_motion": "Ag 41%, In 33%, S 24%"}, {"frequency_cm-1": 71, "symmetry": "A″", "area_percent_of_strongest": 10, "kinetic_energy_and_motion": "In 59%, Ag 18%, S 18%"}, {"frequency_cm-1": 74, "symmetry": "A′", "area_percent_of_strongest": 11, "kinetic_energy_and_motion": "In 41%, Ag 34%"}, {"frequency_cm-1": 76, "symmetry": "A″", "area_percent_of_strongest": "<1", "kinetic_energy_and_motion": "In 43%, Ag 32%, S 18%"}, {"frequency_cm-1": 81, "symmetry": "A′", "area_percent_of_strongest": 38, "kinetic_energy_and_motion": "In 49%, S 26%"}, {"frequency_cm-1": 90, "symmetry": "A″", "area_percent_of_strongest": 1, "kinetic_energy_and_motion": "S 36%, In 31%, Ge 25%"}, {"frequency_cm-1": 94, "symmetry": "A′", "area_percent_of_strongest": 10, "kinetic_energy_and_motion": "S 35%, In 34%, Ge 23%"}, {"frequency_cm-1": 98, "symmetry": "A″", "area_percent_of_strongest": "<1", "kinetic_energy_and_motion": "In 60%, S 23%"}, {"frequency_cm-1": 105, "symmetry": "A′", "area_percent_of_strongest": 10, "kinetic_energy_and_motion": "S 45%, Ge 21%, In 20%"}, {"frequency_cm-1": 109, "symmetry": "A″", "area_percent_of_strongest": 8, "kinetic_energy_and_motion": "S 41%, In 33%, Ag 25%"}, {"frequency_cm-1": 114, "symmetry": "A′", "area_percent_of_strongest": 33, "kinetic_energy_and_motion": "S 49%, In 25%, Ag 22%; stretches Ag–S"}, {"frequency_cm-1": 114, "symmetry": "A″", "area_percent_of_strongest": 12, "kinetic_energy_and_motion": "S 41%, Ge 30%, In 18%"}, {"frequency_cm-1": 123, "symmetry": "A′", "area_percent_of_strongest": 11, "kinetic_energy_and_motion": "In 32%, S 30%, Ge 20%"}, {"frequency_cm-1": 141, "symmetry": "A″", "area_percent_of_strongest": 32, "kinetic_energy_and_motion": "Ge 40%, S 36%, In 16%"}, {"frequency_cm-1": 146, "symmetry": "A′", "area_percent_of_strongest": 18, "kinetic_energy_and_motion": "S 62%, In 28%"}, {"frequency_cm-1": 148, "symmetry": "A″", "area_percent_of_strongest": 10, "kinetic_energy_and_motion": "S 72%; stretches Ag–S"}, {"frequency_cm-1": 160, "symmetry": "A′", "area_percent_of_strongest": 38, "kinetic_energy_and_motion": "S 64%, Ge 25%"}, {"frequency_cm-1": 163, "symmetry": "A″", "area_percent_of_strongest": 2, "kinetic_energy_and_motion": "S 76%; stretches Ag–S"}, {"frequency_cm-1": 175, "symmetry": "A″", "area_percent_of_strongest": 11, "kinetic_energy_and_motion": "S 66%, Ge 23%; bends GeS₄ groups"}, {"frequency_cm-1": 182, "symmetry": "A′", "area_percent_of_strongest": 2, "kinetic_energy_and_motion": "S 79%; bends GeS₄ groups"}, {"frequency_cm-1": 190, "symmetry": "A′", "area_percent_of_strongest": 44, "kinetic_energy_and_motion": "S 87%; stretches Ag–S"}, {"frequency_cm-1": 196, "symmetry": "A″", "area_percent_of_strongest": 6, "kinetic_energy_and_motion": "S 87%; stretches Ag–S"}, {"frequency_cm-1": 206, "symmetry": "A′", "area_percent_of_strongest": 10, "kinetic_energy_and_motion": "S 80%; stretches Ag–S"}, {"frequency_cm-1": 209, "symmetry": "A″", "area_percent_of_strongest": 4, "kinetic_energy_and_motion": "S 81%; bends GeS₄ groups"}, {"frequency_cm-1": 215, "symmetry": "A″", "area_percent_of_strongest": 10, "kinetic_energy_and_motion": "S 87%; stretches Ag–S"}, {"frequency_cm-1": 218, "symmetry": "A′", "area_percent_of_strongest": 7, "kinetic_energy_and_motion": "S 82%; stretches Ag–S"}, {"frequency_cm-1": 261, "symmetry": "A′", "area_percent_of_strongest": 26, "kinetic_energy_and_motion": "S 87%; stretches In–S"}, {"frequency_cm-1": 262, "symmetry": "A″", "area_percent_of_strongest": 8, "kinetic_energy_and_motion": "S 86%; stretches In–S"}, {"frequency_cm-1": 273, "symmetry": "A′", "area_percent_of_strongest": 52, "kinetic_energy_and_motion": "S 85%; stretches In–S"}, {"frequency_cm-1": 275, "symmetry": "A″", "area_percent_of_strongest": 23, "kinetic_energy_and_motion": "S 92%; stretches In–S"}, {"frequency_cm-1": 280, "symmetry": "A′", "area_percent_of_strongest": 44, "kinetic_energy_and_motion": "S 86%; stretches In–S"}, {"frequency_cm-1": 285, "symmetry": "A″", "area_percent_of_strongest": 4, "kinetic_energy_and_motion": "S 83%, In 16%; stretches In–S"}, {"frequency_cm-1": 288, "symmetry": "A′", "area_percent_of_strongest": 33, "kinetic_energy_and_motion": "S 95%; stretches In–S"}, {"frequency_cm-1": 292, "symmetry": "A″", "area_percent_of_strongest": 4, "kinetic_energy_and_motion": "S 96%; stretches In–S"}, {"frequency_cm-1": 296, "symmetry": "A′", "area_percent_of_strongest": 100, "kinetic_energy_and_motion": "S 91%; stretches In–S"}, {"frequency_cm-1": 298, "symmetry": "A″", "area_percent_of_strongest": 37, "kinetic_energy_and_motion": "S 88%; stretches In–S"}, {"frequency_cm-1": 302, "symmetry": "A′", "area_percent_of_strongest": 57, "kinetic_energy_and_motion": "S 86%; stretches In–S"}, {"frequency_cm-1": 303, "symmetry": "A″", "area_percent_of_strongest": 12, "kinetic_energy_and_motion": "S 84%; stretches In–S"}, {"frequency_cm-1": 310, "symmetry": "A′", "area_percent_of_strongest": 24, "kinetic_energy_and_motion": "S 82%; stretches In–S"}, {"frequency_cm-1": 311, "symmetry": "A″", "area_percent_of_strongest": 11, "kinetic_energy_and_motion": "S 82%, In 17%; stretches In–S"}, {"frequency_cm-1": 313, "symmetry": "A′", "area_percent_of_strongest": 39, "kinetic_energy_and_motion": "S 82%; bends GeS₄ groups"}, {"frequency_cm-1": 314, "symmetry": "A″", "area_percent_of_strongest": 7, "kinetic_energy_and_motion": "S 81%, In 16%; stretches In–S"}, {"frequency_cm-1": 379, "symmetry": "A″", "area_percent_of_strongest": 3, "kinetic_energy_and_motion": "S 96%; stretches Ge–S"}, {"frequency_cm-1": 389, "symmetry": "A′", "area_percent_of_strongest": 10, "kinetic_energy_and_motion": "S 71%, Ge 29%; stretches Ge–S antisymmetrically"}, {"frequency_cm-1": 391, "symmetry": "A″", "area_percent_of_strongest": 9, "kinetic_energy_and_motion": "S 69%, Ge 31%; stretches Ge–S antisymmetrically"}, {"frequency_cm-1": 393, "symmetry": "A′", "area_percent_of_strongest": 43, "kinetic_energy_and_motion": "S 93%; stretches Ge–S"}, {"frequency_cm-1": 400, "symmetry": "A′", "area_percent_of_strongest": 7, "kinetic_energy_and_motion": "S 70%, Ge 30%; stretches Ge–S antisymmetrically"}, {"frequency_cm-1": 417, "symmetry": "A″", "area_percent_of_strongest": "<1", "kinetic_energy_and_motion": "S 66%, Ge 34%; stretches Ge–S antisymmetrically"}, {"frequency_cm-1": 418, "symmetry": "A′", "area_percent_of_strongest": "<1", "kinetic_energy_and_motion": "S 65%, Ge 35%; stretches Ge–S antisymmetrically"}, {"frequency_cm-1": 429, "symmetry": "A″", "area_percent_of_strongest": 5, "kinetic_energy_and_motion": "S 72%, Ge 28%; stretches Ge–S antisymmetrically"}], "optical_modes_by_where_symmetry_allows_them": {"Raman and infrared": "31A′ + 32A″"}, "mean_electronic_permittivity": 6.0}, "ground_state": {"method": "r²SCAN", "program": "dft", "energy_above_hull_meV_per_atom": 0, "magnetic_order": "none"}, "notes_on_the_results": {"notes": ["Its lines under 50 cm⁻¹ aren't counted among the strongest, in the shares or in the efficiencies. They lie close to the laser's own line, and their areas go nearly as the inverse square of an unsure frequency. As calculated, and in percent of the strongest line above 50 cm⁻¹, those areas are 12 at 33, 7 at 34, 6 at 36, 14 at 40, 18 at 45, 1 at 48 and 2 at 49 cm⁻¹.", "In the vibration at 296 cm⁻¹, with the largest move of an atom taken as 0.1 Å, the first-order changes of length include −0.03 to +0.12 Å for In–S (2.48 to 2.52 Å long, and changing most at 2.50) and −0.05 to +0.01 Å for Ag–S (2.56 to 2.74 Å long, and changing most at 2.57).", "For the three strongest lines above 50 cm⁻¹, the sites with at least 15% of the kinetic energy are: S1 (64%) in the A′ line at 296 cm⁻¹; S1 (53%) in the A′ line at 302 cm⁻¹; S2 (51%) and S5 (15%) in the A′ line at 273 cm⁻¹. An element's sites are numbered in the structure's order.", "With a least direct gap of only 1.38 eV in r²SCAN, the Raman strengths are rough, and in our test a gap of 1.2 eV gave ZnO the wrong strongest line. They grow fast as a gap narrows, so any error in the gap shows in them, and a laser of 2.33 eV that is near the real gap, or above it, gives other strengths, by resonance.", "The remaining notes are on the crystal's structure and ground state.", "Learned potentials relaxed some other structures of this formula and put them higher, and DFT didn't calculate them, so one may still be lower."]}, "run_times": {"this_property": ["r²SCAN DFPT Γ-point phonons, permittivity and Born charges with their ground state (22 atoms, 63 k-points, further k-points of its own for the field's response): 5.3 min on 16 vCPUs (AMD EPYC).", "r²SCAN DFPT Raman tensors and χ⁽²⁾ with their ground state (22 atoms, 32 k-points, 144-point k-mesh for the density and further k-points of its own for the field's response): 23 min on 16 vCPUs (Intel Xeon).", "Together these used 7.7 vCPU-hours."]}}